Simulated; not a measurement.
{"formula": "Lu(NO3)(OH)2", "space_group": "P2_1", "property": "one free layer's structure and bands, and the energy to peel it off the crystal", "method": {"name": "r²SCAN+rVV10, with HSE06 for the gap that is marked so", "program": "dft", "known_error": "In our tests its exfoliation energies lay within the wide scatter of measurements for three crystals and 35% under the one measurement for a fourth, the gaps of 11 monolayers were on average a fifth narrower than tunnelling spectra give on a substrate (which itself narrows them), and the ionisation energies of three dichalcogenides were within 0.15 eV of the usual values on a substrate, so that with the narrow gaps their affinities came out 0.4 to 0.6 eV too large, while wide-gap BN's ionisation energy was 1.5 eV too small. Those tests were all without HSE06."}, "notes": ["The layers touch through hydrogen atoms and may be held by hydrogen bonds, which hold none of the crystals in our tests.", "Here k is in the reciprocal vectors of the layer's cell.", "The layer's values leave out spin–orbit coupling.", "The shortest contact between the crystal's layers is H–O.", "The layer was relaxed with about 14 Å of vacuum between its images, keeping its symmetry, and wasn't tested for distortions or unstable vibrations. Its cell is converged to about 0.3% by its stress, with any steps made between relaxations in fixed cells.", "The space group and the ground state are the bulk crystal's, as are the sizes of the errors in the later notes, though their warnings about the method hold for the layer too.", "The remaining notes are on the crystal's structure and ground state.", "The gap in r²SCAN+rVV10 is typically 20 to 30% too narrow, by our tests."], "caution": "Some of these results are doubtful; see the notes after them.", "values": {"exfoliation_energy_meV_per_Å2": 46.6, "exfoliation_energy_meV_per_atom": 56, "layer_band_gap_eV": 4.38, "layer_gap_is_direct": null, "layer_least_direct_gap_eV": 4.39, "layer_least_direct_gap_at": "a point near k = (0.35, 0.47)", "layer_band_gap_hse06_eV": 5.92, "layer_ionisation_energy_eV": 8.62, "layer_electron_affinity_eV": 4.24, "layer_magnetic_order": "none", "layer_thickness_between_outermost_nuclei_Å": 8.77, "layer_strain_when_freed_percent": {"least": -1.6, "greatest": -0.8}, "layer_spacing_in_the_crystal_Å": 7.65, "shortest_contact_between_layers_Å": 1.91}, "structure": {"free_layer": {"layer_group_in_its_standard_setting": "p2_111", "cell": {"a": 3.487, "b": 6.08, "gamma": 90.0}, "columns": ["element", "x", "y", "height_Å"], "atoms": [["Lu", 0.4967, 0.2508, -0.722], ["Lu", 0.9967, 0.7492, 0.722], ["N", 0.1618, 0.3093, -3.287], ["N", 0.6618, 0.6907, 3.287], ["H", 0.0036, 0.9438, -1.933], ["H", 0.5035, 0.697, -1.451], ["H", 0.0035, 0.303, 1.451], ["H", 0.5036, 0.0562, 1.933], ["O", 0.058, 0.3562, -4.386], ["O", 0.4089, 0.1612, -3.024], ["O", 0.0308, 0.4115, -2.224], ["O", 0.9819, 0.9966, -1.027], ["O", 0.5046, 0.6319, -0.575], ["O", 0.0046, 0.3681, 0.575], ["O", 0.4819, 0.0034, 1.027], ["O", 0.5308, 0.5885, 2.224], ["O", 0.9089, 0.8388, 3.024], ["O", 0.558, 0.6438, 4.386]], "relaxed_in": "r²SCAN+rVV10"}, "bulk_crystal": {"cell": {"a": 6.131, "b": 3.543, "c": 7.685, "beta": 95.65}, "sites": [["Lu", "2a", 0.2393, 0, 0.4121], ["N", "2a", 0.2781, 0.3493, 0.08], ["H", "2a", 0.0916, 0.0073, 0.7535], ["H", "2a", 0.3315, 0.4841, 0.6908], ["O", "2a", 0.017, 0.0103, 0.6366], ["O", "2a", 0.1455, 0.0866, 0.101], ["O", "2a", 0.311, 0.4693, 0.9369], ["O", "2a", 0.3763, 0.4934, 0.5739], ["O", "2a", 0.38, 0.4828, 0.2203]], "relaxed_in": "r²SCAN+rVV10", "starting_structure": "a guess, made by putting other elements into another crystal's structure, and relaxing or resizing it with learned potentials"}}, "ground_state": {"method": "r²SCAN+rVV10", "program": "dft", "energy_above_hull_meV_per_atom": 0, "magnetic_order": "none"}, "notes_on_the_results": {"notes": ["The layer's gap comes out indirect, with its valence top at a point near k = (0.38, 0.5) and its conduction bottom at a point near k = (0.27, 0.39), but by under 0.1 eV, too little for the method to settle.", "In HSE06, by the DFT code, at the same positions and without spin–orbit coupling, the layer's gap is 5.92 eV, direct or nearly so. The nitrate ion also absorbs light near 4.1 eV, by an excitation within the ion, which a band gap leaves out (in water at 303 nm: Holliman et al., 2017, Sci. Rep. 7, 11105). The crystal's gap in HSE06 is 5.61 eV."]}, "run_times": {"this_property": ["r²SCAN+rVV10 single point, 9 runs (18 atoms): from 24 s (28 k-points, cell with vacuum) to 33 s (112 k-points) on 4 vCPUs (Intel Xeon), summing to 4.2 min.", "r²SCAN+rVV10 single point (18 atoms, 112 k-points): 12 s on 16 vCPUs (Intel Xeon).", "r²SCAN+rVV10 relaxation in a fixed cell, 5 runs (18 atoms): from 11 s (28 k-points, cell with vacuum, 5 steps) to 21 s (28 k-points, cell with vacuum, 7 steps) on 16 vCPUs, summing to 84 s.", "r²SCAN+rVV10 single point with band energies, 2 runs (18 atoms, 28 k-points, cell with vacuum): 18 s (bands at 61 k-points) and 18 s (bands at 44 k-points) on 16 vCPUs (Intel Xeon).", "HSE06 single point with band energies, 2 runs (18 atoms, bands at 3 k-points): 14 s (36 k-points) and 51 s (18 k-points, cell with vacuum) on 16 vCPUs.", "Together these used 69 vCPU-minutes."]}}